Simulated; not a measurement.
{"formula": "Y5Ir2Sb", "space_group": "I4/mcm", "property": "Mössbauer parameters", "of": {"nucleus": "193Ir"}, "method": {"name": "r²SCAN", "program": "dft", "known_error": "These runs use's own PAW data, which differ from the ground state's."}, "notes": ["Spin–orbit coupling is left out, which can move the gradients at and beside Ir and Sb. In our tests it moved some heavy elements' by next to nothing, and Bi's in Bi₂Se₃ by over half."], "structure": {"cell": {"a": 7.769, "c": 13.443}, "sites": [["Y", "4c", 0, 0, 0], ["Y", "16l", 0.1573, 0.6573, 0.1345], ["Ir", "8h", 0.3601, 0.8601, 0], ["Sb", "4a", 0, 0, 0.25]], "relaxed_in": "r²SCAN", "starting_structure": "a calculated one, made by putting other elements into a structure from the Materials Project or the Crystallography Open Database and relaxing it with the learned potential PET-OMat"}, "values": {"sites": {"Ir": {"isomer_shift_mm_per_s": 2.3, "quadrupole_splitting_mm_per_s": -1.68, "Vzz_1e21_V_per_m2": -9.88, "asymmetry": 0.8, "Vzz_axis": "at right angles to c (towards a neighbouring Ir)"}}}, "ground_state": {"method": "r²SCAN", "program": "dft", "energy_above_hull_meV_per_atom": 34, "magnetic_order": "none"}, "notes_on_the_results": {"notes": ["The parameters are for atoms at rest. Velocities are for the γ ray of 73 keV. The splitting has the sign of eQVzz, for the ground level's tabulated quadrupole moment Q of +751 mb (Stone, IAEA, INDC(NDS)-0833, 2021).", "By Löwdin's projections in the DFT code, Ir's d orbitals hold 8.15 electrons, and dxy + dx²−y² − (dxz + dyz)/2 − dz² is +0.05, with z along the axis of Vzz. These counts move charge from anions to cations, so they compare only between sites with like neighbours, and to about 0.03 electron. A positive imbalance makes Vzz more positive, but uneven p orbitals, which aren't counted, often outweigh it.", "The isomer shift is against Ir metal, from the density at the nucleus by a straight line that is fitted to the measured shifts of 7 sites. So few sites make the known error itself unsure, and five of them are complex ions, which we calculated in salts of our own choice."]}, "run_times": {"this_property": ["r²SCAN single point with electric field gradients (16 atoms, 8×8×8 k-mesh): 78 s on 4 vCPUs (Intel Xeon).", "r²SCAN single point with electric field gradients on a coarser k-mesh as a check (16 atoms, 245 k-points): 44 s on 4 vCPUs (Intel Xeon).", "r²SCAN single point (16 atoms, 245 k-points): 37 s on 4 vCPUs (AMD EPYC).", "Together these used 11 vCPU-minutes."]}}